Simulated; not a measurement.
{"formula": "ZrNi4As2", "space_group": "P4_2/mnm", "property": "magnetic ground state among collinear orders", "method": {"name": "r²SCAN", "program": "dft", "known_error": "On metals of V to Ni other than oxides and halides in our tests, it told rightly whether a magnet has a net moment or is an antiferromagnet in 82 of 96, made strong magnets' net moments 14% too large on average, and gave moments to 13 of 22 that have no magnetic order. Its competing phases and elements may have used one too. Put on one zero, their energies agreed within 0.13 meV per atom in nine of ten, but about one magnetic run in fifty ended in another state."}, "notes": ["The moments are spins alone, and a site's is that within a sphere whose radius is about 0.4 of its atom's shortest bond.", "Moments that are too large can reverse the polarisation's sign, as they do in iron.", "In our tests r²SCAN made most magnetic metals' net moments too large, a few by over half. A weak moment can be several times too large, and even a large one may not be real."], "caution": "Some of these results are doubtful; see the notes after them.", "values": {"magnetic_order": "ferromagnetic", "kind_of_order_is_decided_in_this_method": false, "net_moment_μB_per_formula_unit": 0.57, "magnetisation_T": 0.072, "site_moments_μB": {"Zr": 0.04, "Ni": 0.13}, "spin_polarisation_at_fermi_level_percent": -9, "list_of_orders": [{"order": "parallel spins", "energy_meV_per_magnetic_atom": -0.5}, {"order": "no moments", "energy_meV_per_magnetic_atom": 0}]}, "structure": {"cell": {"a": 7.037, "c": 3.719}, "sites": [["Zr", "2a", 0, 0, 0], ["Ni", "8i", 0.1559, 0.5895, 0], ["As", "4f", 0.2829, 0.2829, 0]], "relaxed_in": "r²SCAN", "starting_structure": "a calculated one from the Materials Project"}, "ground_state": {"method": "r²SCAN", "program": "dft", "energy_above_hull_meV_per_atom": 0}, "notes_on_the_results": {"notes": ["By their coarse meshes of k-points, the list's energies can be several meV off.", "The polarisation is averaged over about 0.1 eV, and is negative since it favours the minority spin.", "The magnetic order is undecided, since the lowest states are too close to rank with confidence. One of them has no moments, and the values are for another. DFT often gives a metal weak moments that the real one lacks, so this one's may not be real.", "This is the lowest state found from eight collinear starts. The list's distances and energies, per Ni, are from rougher runs with fewer k-points, on the structure relaxed from parallel spins. With the full k-points, and relaxed only where that promised a gain, the best other state lies 1.3 meV per Ni higher."]}}